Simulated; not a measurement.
{"formula": "NbS2Cl2", "space_group": "C2/m", "property": "relaxed structure and ground state", "method": {"name": "r²SCANh", "program": "dft", "in_general": "The crystal is relaxed with density functional theory in a plane-wave PAW code, using r²SCANh, a hybrid of r²SCAN with a tenth of exact exchange, with spin. DFT starts from a learned potential's guess (PET-MAD or PET-OMat) where that lies near the starting structure, and from the starting structure too where the guess goes far. A few collinear magnetic orders are tried wherever a moment survives, and the relaxation keeps the starting symmetry unless such an order lowers it. All this is at 0 K, for perfectly ordered crystals, without zero-point energy, spin–orbit coupling, a Hubbard U or long-range dispersion forces. Here r²SCAN relaxes each crystal first and searches its magnetic orders. r²SCANh then relaxes it again on a coarser k-mesh, and its energy is corrected to the usual mesh by the change that r²SCAN shows between the two. That leaves an error of about 2 meV per atom in an insulator, and up to 20 in a metal. Where both functionals give a crystal no moments and a gap of over 0.15 eV, and r²SCAN shows that the coarser mesh displaces its structure, that is corrected in the same way."}, "structure": {"cell": {"a": 6.31, "b": 11.106, "c": 7.026, "beta": 110.82}, "sites": [["Nb", "4g", 0, 0.1286, 0], ["S", "4i", 0.1482, 0, 0.3084], ["S", "4i", 0.3404, 0, 0.1345], ["Cl", "8j", 0.2232, 0.2073, 0.7814]], "relaxed_in": "r²SCANh", "starting_structure": "a measured one from the Crystallography Open Database", "before_relaxation": {"space_group": "C2/m", "cell": {"a": 6.278, "b": 11.091, "c": 6.693, "beta": 111.06}, "sites": [["Nb", "4g", 0, 0.1295, 0], ["S", "4i", 0.1468, 0, 0.3242], ["S", "4i", 0.3441, 0, 0.1477], ["Cl", "8j", 0.2214, 0.2077, 0.7653]]}}, "values": {"volume_Å3_per_atom": 23.01, "density_g_per_cm3": 3.29, "formation_energy_eV_per_atom": -1.264, "band_gap_eV": 2.42, "least_direct_gap_eV": 2.42, "magnetic_order": "none"}, "measured": ["Measured at an unlisted temperature: a = 6.278 Å, b = 11.091 Å, c = 6.693 Å and β = 111.06° (Rijnsdorp et al., Journal of Solid State Chemistry 30, 365, 1979; COD 1522781). The relaxed volume is 5.8% larger. In the measured cell, the relaxed fractional coordinates put every atom within 0.11 Å of its measured place."], "notes_on_the_results": {"notes": ["Relaxed NbS₂Cl₂: space group C2/m, 10 atoms in the primitive cell, 23.01 Å³ per atom, 3.29 g/cm³", "Neighbours: Nb has 4 S (2 at 2.47 and 2 at 2.48 Å), 4 Cl (2 at 2.58 and 2 at 2.61 Å) and 1 Nb at 2.86 Å. S1 has 1 S at 2.00 Å and 2 Nb at 2.48 Å. S2 has 1 S at 2.00 Å and 2 Nb at 2.47 Å. Cl has 2 Nb at 2.58 and 2.61 Å (106° apart).", "The strongest bonds, judged by their lengths, form layers, and the shortest contact between those is S–S at 3.79 Å.", "Formation energy: −1.264 eV per atom, from bcc Nb (space group Im-3m), orthorhombic S₈ (space group Fddd) and Cl₂ molecules.", "Magnetism: no moments.", "r²SCAN had relaxed the crystal to 23.06 Å³ per atom.", "Band gap (r²SCANh): 2.42 eV, direct, at the zone-boundary point k = (0, 1, 0.5). On this structure r²SCAN's gap is 1.76 eV, and direct. Here k is in the reciprocal axes of the conventional cell."]}, "run_times": {"this_calculation": ["r²SCAN single point, 3 runs (10 atoms): from 10 s (3×3×3 k-mesh) to 21 s (180 k-points) on 4 vCPUs (AMD EPYC), summing to 42 s.", "r²SCAN relaxation (10 atoms, 45 k-points, 8 steps): 15 s on 4 vCPUs (AMD EPYC).", "r²SCAN relaxation (10 atoms, 180 k-points, 2 steps): 4 s on 16 vCPUs (AMD EPYC).", "r²SCANh relaxation (10 atoms, 3×3×3 k-mesh, 6 steps): 26 s on 16 vCPUs (Intel Xeon).", "r²SCAN single point with band energies (10 atoms, 45 k-points, bands at 97 k-points): 8 s on 16 vCPUs (AMD EPYC).", "r²SCAN single point with band energies, 2 runs (10 atoms, 45 k-points): 10 s (bands at 15 k-points) and 16 s (bands at 28 k-points) on 4 vCPUs (AMD EPYC).", "r²SCANh single point with band energies (10 atoms, 45 k-points, bands at 2 k-points): 16 s on 16 vCPUs (AMD EPYC).", "Together these used 20 vCPU-minutes."]}}